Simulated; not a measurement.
{"formula": "Ca3VI8", "space_group": "R-3m", "property": "orbital make-up of the electronic states", "method": {"name": "r²SCAN+U+rVV10 (U = 1 eV on V), with Löwdin's projections of the states", "program": "our DFT code", "known_error": "In our tests on eleven compounds of Cr to Ni, VASP's U, which acts on other orbitals than our DFT code's, gave the d states 1 to 9 points more of the valence edge, in one made the lowest empty state another band's, and moved the d states' centre up by up to 0.4 eV and the anion's p down by up to 0.6 in the five where those were compared, while another choice of orbitals often changes a share by 10 to 60% of itself."}, "notes": ["Our DFT code projects the states on free atoms' orbitals, made orthogonal by Löwdin's method, and our own script averages over energy, so counts and shares are approximate.", "A shell's centre is the mean energy of the middle 80% of its filled states, over all its element's atoms, and its marks are the means around their 10% and 90% points. Its count includes its share of the bonds, so a formally empty shell has one too.", "Energies are from the valence-band top, and states are counted down to −17 eV. A shell may have gaps between its marks, so its centre is a mean and needn't be a level. Weight in a distant band can pull a mark far out, and the centre too.", "The U lowers the filled states of the shell that it acts on and raises the empty ones, so these figures depend on its size.", "The shares of the highest filled and the lowest empty state are means over any states that are degenerate with them. Those within 0.3 eV can differ, since a flatter band nearby can outweigh that state.", "The rest of the states lies in shells that aren't named, such as most elements' outer s, or in no orbital, as between the atoms. Most metals' empty p shells aren't projected on, so their neighbours' counts and shares take in part of that weight.", "The empty d shell of Ca is projected on for the shares, and not for the counts.", "The d shell of Ca is wide enough to take in part of the neighbours' states, so its weight in the filled states can be too high.", "These states are calculated without spin–orbit coupling, which would split I 5p.", "The remaining notes are on the crystal's structure and ground state.", "In our tests on five chlorides and bromides, the gap in r²SCAN with a U was up to 1.5 eV too narrow.", "r²SCAN+U+rVV10 can choose the wrong magnetic order, or give one to a crystal that really has none."], "structure": {"cell": {"a": 8.746, "c": 20.948}, "sites": [["Ca", "9d", 0.5, 0, 0.5], ["V", "3b", 0, 0, 0.5], ["I", "6c", 0, 0, 0.2523], ["I", "18h", 0.156, 0.844, 0.5818]], "relaxed_in": "r²SCAN+U+rVV10 (U = 1 eV on V)", "starting_structure": "a calculated one from the Alexandria database"}, "values": {"filled_shells": {"V 3d": {"electrons_per_atom": 3.7, "centre_eV": -0.58, "lower_mark_eV": -2.4, "upper_mark_eV": -0.1}, "I 5p": {"electrons_per_atom": 5.6, "centre_eV": -1.86, "lower_mark_eV": -3.0, "upper_mark_eV": -1.0}}, "shares_within_0.3_eV_of_the_valence_band_top_percent": {"V 3d": 79, "I 5p": 18, "Ca 3d": 1, "the rest": 1}, "shares_within_0.3_eV_of_the_conduction_band_bottom_percent": {"V 3d": 77, "I 5p": 15, "Ca 3d": 3, "the rest": 5}, "shares_of_the_highest_filled_state_percent": {"V 3d": 77, "I 5p": 22, "the rest": 1}, "shares_of_the_lowest_empty_state_percent": {"V 3d": 79, "I 5p": 11, "Ca 3d": 3, "the rest": 7}}, "ground_state": {"method": "r²SCAN+U+rVV10", "program": "our DFT code", "energy_above_hull_meV_per_atom": 18, "magnetic_order": "antiferromagnetic"}, "notes_on_the_results": {"notes": ["The remaining notes are on the crystal's structure and ground state.", "The crystal's relaxation began in space group C2/m with 12 atoms in the primitive cell, and ended within 0.03 Å of the higher symmetry of space group R-3m.", "The spins lie 8.6 Å or more apart and hardly couple, so they would be paramagnetic at all but the lowest temperatures."]}, "run_times": {"this_property": ["Our DFT code, r²SCAN+U+rVV10 single point with density of states, 2 runs (24 atoms, 3×3×3 k-mesh, 245-point k-mesh for the density of states, spin-polarised): 4.3 to 5.2 min each on 16 vCPUs (Intel Xeon).", "Of these, the runs added for the analysis of the shells (methods run: r²SCAN+U+rVV10) used 83 vCPU-minutes.", "Of these, the runs added for the analysis of the band edges (methods run: r²SCAN+U+rVV10) used 69 vCPU-minutes.", "A calculation may also rest on runs that weren't added for it."]}}